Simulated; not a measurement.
{"series": "CH3OH* → CH3* + OH* on Ru(10-15)", "what_changes": "the layer that covers the face", "about": "These values are gathered from the members' own records, and the series may have further members that aren't given here. A pair of members is compared in the methods that have both. The methods disagree on it if two put it in opposite orders, each by more than any stated margin, and it's otherwise too close to tell if one is within that margin. Signs are counted likewise. A percentage is null where the mean size is within the margin. Agreement between methods doesn't show that they're right.", "quantities": [{"quantity": "the top above the free molecule, in eV", "methods_and_checks": ["Plane-wave PAW DFT. rev-vdW-DF2 made the structures and vibrations, from starts that learned potentials proposed, and r²SCAN+rVV10, optB88-vdW and RPBE are single points on those structures. optB88-vdW is close kin to rev-vdW-DF2, so their agreement shows little. RPBE has no dispersion, so it binds large fragments too weakly, to the slab and to each other. A star marks what is adsorbed. Energies are electronic, with no zero-point energy unless they say so. PET-MAD ran with D3 dispersion. A covered cell keeps its whole layer, and no barrier to getting through that is counted. Against 15 barriers of small molecules on Ru, Rh, Ir and NiAl, derived from measurements (three are those of functionals that match molecular beams, one of them RPBE), the mean absolute error was 0.41 eV (46% of the mean size) in rev-vdW-DF2, 0.50 (55%) in r²SCAN+rVV10, 0.35 (39%) in optB88-vdW and 0.16 (18%) in RPBE. On average rev-vdW-DF2 put the 7 from the gas 0.56 eV (77%) too low, the 5 splittings on the surface 0.29 eV (31%) too low and the 3 recombinations 0.28 eV (22%) too high. In rev-vdW-DF2, 29 differences between them of over 0.2 eV (0.87 on average) were 58% off, and 86% had the right sign. So rev-vdW-DF2 missed our pass mark (0.2 eV and 25%, with differences under 50% off and 85% right in sign). RPBE met it. Trends between faces are barely tested. No measured case had a halogen, a precursor or a large ligand, or was on Mo or a silicide. That check is of clean faces. Among spectators only two values were checked, water's binding among O on Ru and CO's barrier to burning among O on Rh (with 0.44 of a layer, against the measured 0.5), and the mean absolute error was 0.18 eV (20% of the mean size) in rev-vdW-DF2, 0.33 (37%) in r²SCAN+rVV10, 0.18 (21%) in optB88-vdW and 0.27 (30%) in RPBE. These are too few for a pass."], "members": [{"member": "none", "rev-vdW-DF2": 0.16, "r²SCAN+rVV10": 0.04, "optB88-vdW": 0.18, "RPBE": 0.9}, {"member": "cymene*, 1 in the cell, or 0.6 a nm² (cymene is p-cymene, C10H14)", "note": "Its own record lists doubts.", "r²SCAN+rVV10": 0.58, "optB88-vdW": 0.53, "RPBE": 1.24}, {"member": "chd*, 2 in the cell, or 1.2 a nm² (chd is 1,3-cyclohexadiene, C6H8)", "note": "Its own record lists doubts.", "rev-vdW-DF2": 0.63, "r²SCAN+rVV10": 0.6, "optB88-vdW": 0.58, "RPBE": 1.36}, {"member": "dmbd*, 2 in the cell, or 1.2 a nm² (dmbd is 2,3-dimethylbutadiene, C6H10)", "note": "Its own record lists doubts.", "rev-vdW-DF2": 0.33, "r²SCAN+rVV10": 0.24, "optB88-vdW": 0.32, "RPBE": 1.16}, {"member": "dmpd*, 2 in the cell, or 1.2 a nm² (dmpd is 2,4-dimethylpentadienyl, C7H11)", "note": "Its own record lists doubts.", "rev-vdW-DF2": 0.45, "r²SCAN+rVV10": 0.4, "optB88-vdW": 0.38, "RPBE": 1.22}, {"member": "(Cp)*, 3 in the cell, or 1.8 a nm² (Cp is cyclopentadienyl, C5H5)", "note": "Its own record lists doubts.", "rev-vdW-DF2": 0.62, "optB88-vdW": 0.55, "RPBE": 1.45}, {"member": "(EtCp)*, 3 in the cell, or 1.8 a nm² (EtCp is ethylcyclopentadienyl, C7H9)", "note": "On the lowest proposed path DFT couldn't converge this step's saddle, so the barrier is only an estimate, which may be too high or too low. Its own record lists doubts.", "r²SCAN+rVV10": -0.39, "optB88-vdW": -0.36, "RPBE": 0.68}, {"member": "PhEt*, 3 in the cell, or 1.8 a nm² (PhEt is ethylbenzene, C8H10)", "note": "On the lowest proposed path DFT couldn't converge this step's saddle, so the barrier is only an estimate, which may be too high or too low. Its own record lists doubts.", "rev-vdW-DF2": 0.87, "r²SCAN+rVV10": 0.87, "optB88-vdW": 0.77, "RPBE": 1.5}, {"member": "acac*, 3 in the cell, or 1.8 a nm² (acac is acetylacetonate, C5H7O2)", "note": "Its own record lists doubts.", "rev-vdW-DF2": 0.47, "r²SCAN+rVV10": 0.39, "optB88-vdW": 0.44, "RPBE": 1.39}, {"member": "tmm*, 3 in the cell, or 2.2 a nm² (tmm is trimethylenemethane, C4H6)", "note": "Its own record lists doubts. ", "rev-vdW-DF2": 0.61, "r²SCAN+rVV10": 0.58, "optB88-vdW": 0.58, "RPBE": 1.5}, {"member": "Me-amd*, 4 in the cell, or 2.4 a nm² (Me-amd is N,N'-dimethylacetamidinate, C4H9N2)", "note": "Its own record lists doubts.", "rev-vdW-DF2": 0.77, "r²SCAN+rVV10": 0.55, "optB88-vdW": 0.67, "RPBE": 1.6}, {"member": "C2H5*, 8 in the cell, or 5.9 a nm²", "note": "Its own record lists doubts. ", "rev-vdW-DF2": 1.01, "r²SCAN+rVV10": 0.83, "optB88-vdW": 1.08, "RPBE": 2.53}, {"member": "CO*, 12 in the cell, or 8.9 a nm²", "note": "Its own record lists doubts. ", "rev-vdW-DF2": 0.65, "r²SCAN+rVV10": 0.47, "optB88-vdW": 0.55, "RPBE": 1.89}, {"member": "O*, 12 in the cell, or 8.9 a nm²", "note": "Its own record lists doubts.", "rev-vdW-DF2": 0.67, "r²SCAN+rVV10": 0.64, "optB88-vdW": 0.56, "RPBE": 1.45}]}]}